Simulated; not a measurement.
{"formula": "SrSn2O3", "space_group": "Pcca", "property": "Seebeck coefficient against doping and temperature", "of": {"carriers": "holes"}, "method": {"name": "Boltzmann equation at a constant relaxation time, on HSE06's bands with spin–orbit coupling, as our own script fitted them to its levels and r²SCAN's", "program": "The DFT code and BoltzTraP2 26.3.1", "known_error": "In our only tests with gaps over 1 eV in r²SCAN, on three oxides and TiCoSb, whose gaps reach 2.2 eV, it fell short of all 14 measured coefficients, typically by a third. Our checks add no k-points between the lines that a note describes, so a value can occasionally be off by several times what they show, above all where many bands cross near an edge, as in a supercell."}, "notes": ["Each mass is that of one parabolic band with as many holes and the same conductivity or Seebeck coefficient.", "The values without an axis are for grains of all orientations side by side.", "While one sign of carrier conducts, the coefficient depends on how the relaxation time changes with energy, and not on its length. The second set of values has scattering in proportion to the density of states, which in doped crystals missed measurements by more, nearly always falling short, and sometimes had the wrong sign.", "The highest power factor is sought among the dopings of 10¹⁷ to 10²¹ per cm³ that give the coefficient the carriers' own sign, and leave the Fermi level within 0.5 eV of the gap.", "Doping only moves the Fermi level in the static crystal's bands, which is crude at 10²¹ per cm³. Phonon drag and polarons are left out, and whether the crystal can be so doped or so heated isn't calculated.", "The remaining notes are on the crystal's structure and ground state.", "The gap in r²SCAN+rVV10 is typically 20 to 30% too narrow, by our tests."], "values": {"net_doping_per_cm3": [1e+18, 1e+19, 1e+20, 1e+21], "seebeck_coefficient_microvolt_per_K": {"300 K": [572, 376, 195, 87], "600 K": [699, 501, 308, 140], "900 K": [756, 557, 361, 174]}, "seebeck_coefficient_with_scattering_by_density_of_states_microvolt_per_K": {"300 K": [500, 303, 117, 1], "600 K": [611, 413, 220, 67], "900 K": [682, 484, 289, 118]}, "seebeck_coefficient_by_axis_microvolt_per_K": {"a": {"300 K": [583, 387, 208, 97], "600 K": [713, 515, 321, 148], "900 K": [764, 566, 369, 178]}, "b": {"300 K": [560, 364, 180, 60], "600 K": [674, 476, 282, 114], "900 K": [732, 533, 337, 152]}, "c": {"300 K": [577, 381, 200, 112], "600 K": [720, 522, 329, 163], "900 K": [778, 579, 383, 194]}}, "conductivity_over_relaxation_time_1e18_per_ohm_m_s": {"300 K": [0.014, 0.14, 1.2, 7.0], "600 K": [0.0082, 0.081, 0.78, 6.0], "900 K": [0.0061, 0.06, 0.59, 5.1]}, "conductivity_over_relaxation_time_by_axis_1e18_per_ohm_m_s": {"a": {"300 K": [0.017, 0.17, 1.6, 10], "600 K": [0.011, 0.11, 1.1, 8.8], "900 K": [0.0087, 0.087, 0.86, 7.6]}, "b": {"300 K": [0.019, 0.18, 1.6, 7.4], "600 K": [0.0093, 0.093, 0.87, 5.8], "900 K": [0.0061, 0.061, 0.59, 4.6]}, "c": {"300 K": [0.0063, 0.062, 0.57, 3.4], "600 K": [0.0041, 0.041, 0.39, 3.3], "900 K": [0.0034, 0.033, 0.33, 3.0]}}, "fermi_level_below_the_valence_band_top_eV": {"300 K": [-0.11, -0.05, 0.02, 0.12], "600 K": [-0.3, -0.18, -0.05, 0.09], "900 K": [-0.51, -0.33, -0.15, 0.05]}, "conductivity_mass_in_electron_masses": {"300 K": [2.0, 2.0, 2.3, 4.0], "600 K": [3.4, 3.5, 3.6, 4.7], "900 K": [4.6, 4.7, 4.8, 5.6]}, "seebeck_mass_in_electron_masses": {"300 K": [1.8, 1.9, 2.0, 3.0], "600 K": [2.5, 2.5, 2.5, 2.8], "900 K": [2.5, 2.5, 2.5, 2.5]}, "highest_power_factor_over_relaxation_time_1e10_W_per_m_K2_s": {"300 K": 5.4, "600 K": 12, "900 K": 15}, "doping_at_that_power_factor_per_cm3": {"300 K": 6e+20, "600 K": 7e+20, "900 K": 9e+20}, "seebeck_coefficient_at_that_power_factor_microvolt_per_K": {"300 K": 102, "600 K": 162, "900 K": 180}, "gap_of_these_bands_eV": 2.76}, "structure": {"cell": {"a": 5.686, "b": 9.64, "c": 9.831}, "sites": [["Sr", "4d", 0.25, 0, 0.1241], ["Sn", "8f", 0.1326, 0.2878, 0.4097], ["O", "4c", 0, 0.164, 0.25], ["O", "8f", 0.0722, 0.1637, 0.9511]], "relaxed_in": "r²SCAN+rVV10", "starting_structure": "a calculated one from the Open Quantum Materials Database"}, "ground_state": {"method": "r²SCAN+rVV10", "program": "dft", "energy_above_hull_meV_per_atom": 139, "magnetic_order": "none"}, "notes_on_the_results": {"notes": ["The bands are r²SCAN's, corrected by a fit to HSE06's own levels at 36 k-points. Near the edges the fit misses a point that is left out of it by about 6 meV, on average.", "The bands have a gap of 2.76 eV, against a gap of 2.34 eV in r²SCAN with spin–orbit coupling.", "Within 0.3 eV of their top, the valence bands have maxima at Γ (one valley) and at the zone-boundary point k = (0, 0.5, 0.5) (one valley, 0.12 eV lower). Here k is in the reciprocal axes of the conventional cell. Valleys with a barrier of under 15 meV between them count as one. Where two bands cross, the interpolation can make the crossing look like a valley.", "The sums count the calculated bands' states within 1.2 eV of the band edges, with BoltzTraP2's limit on the Fermi function's argument (fd._FD_XMAX) set to 60. For the second set, our script finds the mean squared velocity at each energy in bins of 0.005 meV, on up to eight randomly shifted k-meshes.", "BoltzTraP2 interpolated the bands from 435 k-points that symmetry leaves distinct, and misses further points near the edges by about 2 meV. The crystal's lattice planes lie up to 9.8 Å apart, so each k-point near a band edge was put on a line of 12 across the zone, at right angles to those planes. As a check, the sums were repeated with lines of half as many, and with a Fourier series that is smoother from one line to the next, each time with other random shifts. That changes the given tables of Seebeck coefficients and conductivities by 4% or less, with a coefficient's size taken as at least 86 μV/K and at most 500."]}, "run_times": {"this_property": ["r²SCAN single point, 2 runs (24 atoms): 9 s (16 k-points) and 24 s (72 k-points) on 4 vCPUs (AMD EPYC 9R45).", "r²SCAN single point with band energies, 3 runs (24 atoms, 16 k-points): from 20 s (bands at 10 k-points) to 46 s (bands at 25 k-points) on 4 vCPUs (Intel Xeon Platinum 8488C), summing to 1.8 min.", "r²SCAN+SOC single point with band energies, 8 runs (24 atoms, 16 k-points): from 16 s (bands at 6 k-points) to 82 s (bands at 65 k-points) on 16 vCPUs (AMD EPYC), summing to 5.7 min.", "Gaussian-process model of a hybrid's correction to the bands, 3 runs: 1 to 2 s each on 4 vCPUs (AMD EPYC), summing to 4 s.", "HSE06+SOC single point with band energies, 5 runs (24 atoms, 12 k-points, bands at 6 k-points, light settings): 93 s to 1.7 min each on 32 vCPUs (AMD EPYC), summing to 8.2 min.", "r²SCAN+SOC single point with band energies, 4 runs (24 atoms, 16 k-points, bands at 65 k-points): 90 s to 3.1 min each on 16 vCPUs (Intel Xeon), summing to 9.0 min.", "BoltzTraP2, band interpolation and Boltzmann transport, 3 runs (24 atoms, 10 bands): from 14 s to 18 s (both of those: 435 irreducible k-points) on 4 vCPUs (Intel Xeon), summing to 48 s.", "BoltzTraP2, band interpolation and search for valleys (24 atoms, 10 bands, 181 irreducible k-points): 4 s on 4 vCPUs (Intel Xeon).", "Together these used 8.5 vCPU-hours."]}}